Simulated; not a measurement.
{"formula": "Na3NiCr3S8", "space_group": "R-3m", "property": "magnetic ground state among collinear orders", "method": {"name": "r²SCAN", "program": "dft", "known_error": "On insulators without a U in our tests, it told rightly whether a magnet has a net moment or is an antiferromagnet in 124 of 135, missed measured ordered moments by 0.4 μB on average, and gave an order to 9 of 22 that really have none. Its competing phases and elements may have used any of our builds. Put on one zero, their energies agreed within 0.13 meV per atom in nine of ten, but about one magnetic run in fifty ended in another state."}, "notes": ["The moments are spins alone, and a site's is that within a sphere whose radius is about 0.4 of its atom's shortest bond.", "A label such as S1 counts that element's sites, in the structure's order."], "caution": "Some of these results are doubtful; see the notes after them.", "structure": {"cell": {"a": 6.988, "c": 19.709}, "sites": [["Na", "9d", 0.5, 0, 0.5], ["Ni", "3a", 0, 0, 0], ["Cr", "9e", 0.5, 0, 0], ["S", "6c", 0, 0, 0.2659], ["S", "18h", 0.1608, 0.8392, 0.0636]], "relaxed_in": "r²SCAN", "starting_structure": "a calculated one from the Alexandria database"}, "values": {"magnetic_order": "antiferromagnetic", "kind_of_order_is_decided_in_this_method": true, "net_moment_μB_per_formula_unit": 0.0, "site_moments_μB": {"Ni": [0.07, -0.07], "Cr": [2.71, -2.71], "S1": [0.06, -0.06, 0.02, -0.02], "S2": [0.07, -0.07, 0.02, -0.02]}, "list_of_orders": [{"order": "the ground state's order (spins opposed in 1/3 of the Cr–Cr pairs at 3.50 Å, 2/3 at 6.07 Å and 2/3 at 6.86 Å)", "energy_meV_per_magnetic_atom": -7.6}, {"order": "spins opposed in 2/3 of the Cr–Cr pairs at 3.50 Å, 1/3 at 6.07 Å and 1/3 at 6.86 Å", "energy_meV_per_magnetic_atom": -2.9}, {"order": "spins opposed in none of the Cr–Cr pairs at 3.50 Å, none at 6.07 Å and all at 6.86 Å", "energy_meV_per_magnetic_atom": 0.0}, {"order": "parallel spins", "energy_meV_per_magnetic_atom": 0}]}, "ground_state": {"method": "r²SCAN", "program": "dft", "energy_above_hull_meV_per_atom": 40}, "notes_on_the_results": {"notes": ["By their coarse meshes of k-points, the list's energies can be several meV off.", "Spins are opposed in 1/3 of the Cr–Cr pairs at 3.49 Å. The spins form (012) layers 2.6 Å apart, two up and two down.", "This is the lowest state found from seven collinear starts. The list's distances and energies, per Cr, are from rougher runs with fewer k-points, on the structure relaxed from parallel spins. With the two compared states relaxed and with the full k-points, this state lies 10.7 meV per Cr below parallel spins. The list leaves out further states, from +13.2 up.", "In its magnetic order, a distortion strains the crystal by up to 0.2% and shifts atoms by up to 0.02 Å, which is averaged out in the structure that is given.", "Without a U, the gap in r²SCAN of a compound with moments on an open d shell can be several times too narrow."]}}